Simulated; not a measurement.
{"material": "amorphous Si₃₆H₂₇B₂₁N₁₆ at 2.413 g/cm³", "nominal_atomic_percent": {"B": 21.0, "H": 27.0, "N": 16.0, "Si": 36.0}, "how_its_cells_were_made": "Learned potentials (NEPs) cooled 6 melts of about 123 atoms (starting temperature 2800 to 3200 K) at 6.6 to 98 K/ps, at the stated density. Of several coolings of each, the amorphous one of lowest energy was annealed by the learned potential PET-MAD. The amorphous ones were 6 from NEP89. VASP, in r²SCAN+rVV10 without spin, then relaxed each glass's atoms at 0 K. Springs hindered gas molecules from forming while it was hot. The density is an input. So fast a quench leaves far more dangling bonds than a real film has, and the composition may really crystallise or unmix.", "cells": 6, "density": {"method": "It's an input.", "g_per_cm3": 2.41}, "pressure": {"method": "The static pressure at that density, in r²SCAN+rVV10 by our DFT code.", "known_error": "It was within 1.5 GPa of VASP's in 19 films. It depends on the quench, and isn't a prediction of a deposited film's stress.", "gpa": 6.9}, "thermal_conductivity": {"method": "Calculated by the harmonic theory of Allen and Feldman, in r²SCAN+rVV10 without spin, by our plane-wave PAW DFT code. That relaxed each cell's atoms again at its volume, to 0.003 eV/Å, and found its force constants by perturbation theory, at 500 eV and the k-point (¼, ¼, ¼). They were interpolated to 4×4×4 wavevectors, with the long-ranged forces of the Born charges. Those forces are left out in cells 2, 4, 5 and 6, and the levels there are smeared by 0.05 eV. A mode's diffusivity sums its couplings to the others by the heat flux, and we gave that sum's delta function a Gaussian's standard deviation of 1.5 to 1.6 meV, which is four spacings of the lower half of the modes. The modes have Bose–Einstein statistics, and the structure is frozen at every temperature. Anharmonicity, the long free paths of sound waves, any electrons' heat and a film's interfaces are left out.", "known_error": "It failed its check, and can read far too low. For 17 films of silicon nitride, silicon and carbon at room temperature, it gave a median 0.7 of the measured value, and 0.4 to 1.0 for eight in ten. It told them apart no better than one constant does. Hydrogenated silicon came out at a third of the measured value, and a bulk diamond-like carbon at under a tenth. Three carbon films read 0.8 to 1.5 at room temperature, and 0.4 to 0.9 at 100 K.", "numerical_tests": "In tests on ten networks' cells, more k-points moved the value at 300 K by 1% or less, and the Born charges' forces by up to 3%. Twice the atoms raised silicon's by 11%. VASP's force constants, with our own sum, agreed within about 1% in one cell.", "cautions": ["Some of these results are doubtful; see the notes after them."], "at_300_k_w_per_m_k": 0.751, "its_standard_error_over_the_cells": 0.02, "by_cell_at_300_k_w_per_m_k": {"1": 0.777, "2": 0.726, "3": 0.759, "4": 0.802, "5": 0.777, "6": 0.665}, "thermal_diffusivity_at_300_k_mm2_per_s": 0.359, "by_temperature_w_per_m_k": {"100 K": 0.376, "150 K": 0.528, "200 K": 0.63, "250 K": 0.701, "300 K": 0.751, "400 K": 0.814, "500 K": 0.851, "600 K": 0.873}, "notes_on_the_results": {"cautions": ["In cells 1, 3, 5 and 6, halving or doubling the Gaussian changes the value at 100 K by 12 to 19%.", "Cell 5: Its response to a field was very uneven, or off by over 10% by the program's estimate, so it was run again without the field.", "Cell 6: Its response to a field was very uneven, or off by over 10% by the program's estimate, so it was run again without the field."]}}, "minimum_thermal_conductivity": {"method": "Cahill and Pohl's formula, for comparison, with the speeds of sound from Voigt's averages of VASP's r²SCAN+rVV10 elastic constants. For those a learned potential proposed how the ions follow a strain.", "known_error": "For 17 films, the value at 300 K was a median 0.75 of the measured one, and 0.55 to 1.5 for eight in ten. It told them apart no better than one constant does.", "longitudinal_and_transverse_speeds_km_per_s": [8.5, 4.77], "at_300_k_w_per_m_k": 1.5, "at_high_temperature_w_per_m_k": 2.1}, "thermodynamics": {"method": "Our harmonic sums over the same r²SCAN+rVV10 modes of our DFT code, at constant volume.", "known_error": "They weren't checked against measurements. They leave out anharmonicity, expansion, the glass transition and the configurational entropy.", "heat_capacity_j_per_g_k": {"100 K": 0.248, "150 K": 0.426, "200 K": 0.593, "250 K": 0.741, "300 K": 0.868, "400 K": 1.06, "500 K": 1.19, "600 K": 1.29}, "vibrational_entropy_at_300_k_j_per_k_and_mole_of_atoms": 10.5, "zero_point_energy_mev_per_atom": 137.0}, "vibrations": {"method": "Our sums over the same harmonic r²SCAN+rVV10 modes and Allen–Feldman diffusivities of our DFT code, with the cells pooled. A participation ratio is 1 where all atoms share a mode's energy equally.", "known_error": "They weren't checked against measurements. In four cells of various glasses, VASP's wavenumbers agreed within about 5 cm⁻¹ (root mean square). So small a cell describes the lowest band poorly, and overstates a localised mode's participation ratio.", "columns": ["per cent of the modes", "their mean diffusivity in mm²/s", "per cent of the conductivity at 300 K", "their mean participation ratio at Γ", "per cent of the infrared intensity at Γ, by the Born charges of cells 1 and 3"], "by_wavenumber_per_cm": {"0 to 200": [11.8, 0.75, 46.2, 0.3, 1.1], "200 to 400": [19.5, 0.411, 36.7, 0.34, 3.9], "400 to 600": [18.7, 0.181, 11.9, 0.26, 8.3], "600 to 800": [16.1, 0.093, 3.4, 0.19, 17.6], "800 to 1000": [16.0, 0.068, 1.5, 0.15, 23.9], "1000 to 1200": [6.5, 0.03, 0.2, 0.07, 10.6], "1200 to 1400": [1.9, 0.017, 0.0, 0.03, 9.1], "1400 to 1600": [0.4, 0.001, 0.0, 0.02, 0.6], "1600 to 1800": [0.3, 0.006, 0.0, 0.01, 4.0], "1800 to 2000": [0.5, 0.002, 0.0, 0.01, 3.1], "2000 to 2200": [1.7, 0.003, 0.0, 0.01, 5.0], "2200 to 2400": [2.6, 0.002, 0.0, 0.01, 7.4], "2400 to 2600": [1.8, 0.001, 0.0, 0.01, 1.5], "2600 to 2800": [1.9, 0.001, 0.0, 0.01, 2.3], "3000 to 3200": [0.1, 0.002, 0.0, 0.01, 1.0], "3200 to 3400": [0.1, 0.0, 0.0, 0.01, 0.6], "3400 to 3600": [0.1, 0.0, 0.0, 0.01, 0.0]}}, "run_times": ["r²SCAN+rVV10 relaxation, perturbation theory with a field and Allen–Feldman sums in our DFT code, 4 runs (122 to 125 atoms): 585 to 870 s each on 16 vCPUs (AMD EPYC).", "r²SCAN+rVV10 relaxation, perturbation theory and Allen–Feldman sums in our DFT code, 4 runs (122 to 125 atoms): 585 to 641 s each on 16 vCPUs (AMD EPYC)."]}